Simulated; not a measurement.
{"step": "NHN* → N2* + H*", "face": "Ir(111)", "about": "Part of a network of reactions for the thermal atomic layer deposition of Ir on itself. The slab was cut from the crystal at rev-vdW-DF2's lattice (a = 3.859 Å), and is 11.1 Å thick, with its lowest 67% of atoms held. In rev-vdW-DF2's tests of this slab with Cl, CO and an adatom, a finer k-mesh than the energies' moved an energy of adsorption by up to 0.02 eV (1.0%), a wider cell (where the site was the same) by 0.05 eV (2.3%), and more held layers by 0.06 eV (2.9%), where the percentages are of those energies' mean size.", "method": "Plane-wave PAW DFT in our DFT code. rev-vdW-DF2 made the structures and vibrations, from starts that learned potentials proposed, and r²SCAN+rVV10, optB88-vdW and RPBE are single points on those structures. optB88-vdW is close kin to rev-vdW-DF2, so their agreement shows little, and RPBE has no dispersion, so it binds large fragments too weakly. A star marks what is adsorbed. Each fragment is alone in its cell on a clean face, where a film that grows is crowded and rough. Energies are electronic, with no zero-point energy unless they say so. The slab is Ir96, with its lowest 64 atoms held, in a cell of 1.03 nm² by 27.5 Å, with a dipole correction. Its k-mesh is 2×2 shifted for structures and 3×3 shifted for energies, which are extrapolated from a Gaussian smearing of 0.2 eV. Each energy had a search for lower electronic states. rev-vdW-DF2's also tested for a magnet, and the other methods have spin only where it found one. Wavenumbers are with the slab held still, so by the reduced mass the stretch of a bond to one of its atoms is too low, by up to about half where that atom is much the lighter. Reactants and products are each at their lowest found, and apart, from runs that aren't among those timed here. Atoms count as bonded within 1.22 times the sum of their covalent radii plus 0.1 Å, and hollows of different stacking aren't told apart.", "search": "The learned potential PET-MAD began 18 scans and 40 guesses with the bonds half made, and refined the lowest, which it also tried at 24 other places. Another learned potential climbed from 32 copies of the lowest tops. DFT tried 4 of the lowest paths, and a lower one may exist. Moves between sites and conformers are taken to be faster than the step. One calculator jumped between all these structures, which is the likely cause of any warning on its trajectory's energy.", "known_errors": ["Against 15 barriers of small molecules on Ru, Rh, Ir and NiAl, derived from measurements (three are those of functionals that match molecular beams, one of them RPBE), the mean absolute error was 0.41 eV (46% of the mean size) in rev-vdW-DF2, 0.50 (55%) in r²SCAN+rVV10, 0.35 (39%) in optB88-vdW and 0.16 (18%) in RPBE. On average rev-vdW-DF2 put the 7 from the gas 0.56 eV (77%) too low, the 5 splittings on the surface 0.29 eV (31%) too low and the 3 recombinations 0.28 eV (22%) too high. In rev-vdW-DF2, 29 differences between them of over 0.2 eV (0.87 on average) were 58% off, and 86% had the right sign. So rev-vdW-DF2 missed our pass mark (0.2 eV and 25%, with differences under 50% off and 85% right in sign). RPBE met it. Trends between faces are barely tested. No measured case had a halogen, a precursor or a large ligand, or was on Mo or a silicide.", "A random 162 steps were searched again on PET-MAD alone, about three times as hard and from another seed. In rev-vdW-DF2 its top was over 0.1 eV lower (about 14% of a typical barrier) in 24, and that much higher in 11. Only 10 of the lower ones were converged saddles that lead to the products, and those were at most 0.5 eV lower.", "As a test of the program alone, VASP made r²SCAN+rVV10 single points on the same structures for 1099 steps of smaller fragments without spin. Its barriers differed from our DFT code's by a mean 0.004 eV (0.6% of their mean size), and by at most 0.03."], "outcome": "The top is a saddle that was converged on DFT's forces, with a negative curvature along its mode. DFT relaxations from its two sides gave the structures before and after it. Those could stop at 0.05 eV/Å, so either may be a shelf and no true minimum. The saddle's mode hardly changes the reacting N–H distance, so it's mainly another motion, such as a turn, a slide or an approach to the slab.", "top_above_the_reactants_eV": {"rev-vdW-DF2": 0.66, "r²SCAN+rVV10": 0.76, "optB88-vdW": 0.64, "RPBE": 0.51, "range": "0.25 eV, 39% of their mean size (0.12 eV without RPBE)"}, "reaction_energy_eV": {"rev-vdW-DF2": -0.97, "r²SCAN+rVV10": -1.08, "optB88-vdW": -1.01, "RPBE": -1.17, "range": "0.20 eV, 19% of their mean size (0.11 eV without RPBE)", "signs": "agree"}, "rates": {"about": "By transition-state theory, at kT/h over the highest in free energy of the top and the two sides, with no tunnelling, diffusion or count of equivalent paths. Where two fragments meet, a constant is per site, and is to be multiplied by both coverages. The adsorbate's atoms vibrate harmonically on a rigid slab, with imaginary modes and those under 50 cm⁻¹ raised to that, which understates the entropy of what is loosely bound.", "°C": [200, 300, 400], "forward": {"rev-vdW-DF2_zero_point_change_to_the_top_eV": -0.08, "rev-vdW-DF2_prefactor_over_the_top_at_300_°C_per_s": "2.9e+13", "log10_rate_constant_per_s": {"rev-vdW-DF2": [7.1, 8.3, 9.1], "r²SCAN+rVV10": [6.1, 7.4, 8.4], "optB88-vdW": [7.4, 8.5, 9.3], "RPBE": [8.8, 9.7, 10.3], "range": [2.7, 2.3, 1.9], "range_without_RPBE": [1.3, 1.1, 0.9]}}, "backward": {"rev-vdW-DF2_zero_point_change_to_the_top_eV": 0.04, "rev-vdW-DF2_prefactor_over_the_top_at_300_°C_per_s": "2.4e+12", "log10_rate_constant_per_s": {"rev-vdW-DF2": [-5.5, -2.4, -0.2], "r²SCAN+rVV10": [-7.7, -4.2, -1.8], "optB88-vdW": [-5.7, -2.6, -0.3], "RPBE": [-6.0, -2.8, -0.6], "range": [2.2, 1.8, 1.6], "range_without_RPBE": [2.2, 1.8, 1.6]}}}, "in_rev-vdW-DF2": {"apart": {"NHN*": "N to 1 Ir (×2)", "H*": "H to 1 Ir", "N2*": "N to 1 Ir"}, "along_the_path": {"before": {"eV_against_the_top_on_the_structures_mesh": -0.09, "parting_N2–H3_Å": 1.04, "bonded": "N to 1 Ir"}, "top": {"eV_against_the_top_on_the_structures_mesh": 0.0, "parting_N2–H3_Å": 1.07, "bonded": "N to 1 Ir"}, "after": {"eV_against_the_top_on_the_structures_mesh": -1.59, "parting_N2–H3_Å": 3.25, "bonded": "N to 1 Ir; H to 1 Ir"}}, "at_the_top": {"bonds_to_the_slab_Å": {"N1–Ir(s)": [1.85]}, "own_bonds_Å": {"N1–N2": 1.19, "N2–H3": 1.07}, "bader_charge_e": -0.14, "bader_charges_e": {"N1": -0.25, "N2": -0.27, "H3": 0.38}, "work_function_eV": {"clean": 5.75, "with_it": 5.53}, "d_band_centre_of_the_bonded_atoms_when_clean_eV": -2.13, "largest_move_of_a_slab_atom_Å": 0.24, "wavenumbers_cm-1": "130i 68 183 271 448 537 1042 1734 2730", "structure_Å": "N1 0.00 0.00 2.06; N2 0.76 -0.03 2.98; H3 1.79 -0.07 2.71; Ir(s) -0.29 0.03 0.24"}}, "run_times": ["a search for a fragment's poses with the learned potential PET-MAD (99 atoms): 151 s on 16 vCPUs (AMD EPYC).", "a search for a step's saddles with the learned potential PET-MAD (99 atoms): 1,377 s on 16 vCPUs (AMD EPYC).", "rev-vdW-DF2 search for a saddle and its ends in our DFT code, with the learned potential PET-MAD choosing the steps, 2 runs (99 atoms): 959 to 2,084 s each on 16 vCPUs (AMD EPYC).", "rev-vdW-DF2 relaxation of a slab in our DFT code (96 atoms): 58 s on 16 vCPUs (AMD EPYC).", "rev-vdW-DF2 single point on a slab in our DFT code, with a search for lower electronic states, 3 runs (96 to 99 atoms): 30 to 823 s each on 16 vCPUs (AMD EPYC).", "r²SCAN+rVV10 single point on a slab in our DFT code, with a search for lower electronic states, 2 runs (96 to 99 atoms): 206 to 359 s each on 16 vCPUs (AMD EPYC).", "optB88-vdW single point on a slab in our DFT code, with a search for lower electronic states, 2 runs (96 to 99 atoms): 52 to 91 s each on 16 vCPUs (AMD EPYC).", "RPBE single point on a slab in our DFT code, with a search for lower electronic states, 2 runs (96 to 99 atoms): 39 to 90 s each on 16 vCPUs (AMD EPYC).", "searches for saddles and their ends with a learned potential, and not DFT (99 atoms): 21 s on one shared H100.", "rev-vdW-DF2 force constants of an adsorbate by finite differences in our DFT code (99 atoms): 665 s on 16 vCPUs (AMD EPYC)."]}